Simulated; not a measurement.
{"formula": "Sm2SiO4Te", "space_group": "Pbcm", "property": "band gap under pressure", "method": {"name": "r²SCAN, from cells of slightly less and more volume with the shape and atoms relaxed, at 0 K", "program": "our DFT code", "known_error": "In our tests of r²SCAN on nine mostly stiff crystals without moments, the gap's dE/d ln V was on average 1.0 eV from the measured one and its dE/dP 7 meV per GPa, though a soft crystal's error per GPa can be many times that; none of those tests used our PAW files with 4f in the core."}, "notes": ["With 4f held in the core, the band edges are those of the other electrons, and the real crystal may have a 4f level between them.", "The slopes leave out spin–orbit coupling, which can change them.", "The remaining notes are on the crystal's structure and ground state.", "Sm is calculated as trivalent, with its 4f electrons held in the core, so their moment and levels are left out. Its PAW file is pslibrary's, regenerated with an added f projector that was set by agreement with VASP.", "Sm's empty 4f level may really lie below the conduction band, and narrow the gap.", "The gap in r²SCAN is usually too narrow, unless a real 4f level lies inside it.", "The ground state's values with spin–orbit coupling are our DFT code's without it, plus the changes that VASP finds in r²SCAN, since our DFT code can't add it with our PAW files that hold 4f electrons in the core."], "caution": "Some of these results are doubtful; see the notes after them.", "structure": {"cell": {"a": 6.239, "b": 7.13, "c": 11.138}, "sites": [["Sm", "4c", 0.1113, 0.25, 0], ["Sm", "4d", 0.388, 0.537, 0.25], ["Si", "4c", 0.6125, 0.25, 0], ["O", "8e", 0.2308, 0.5754, 0.0352], ["O", "8e", 0.4492, 0.2324, 0.6159], ["Te", "4d", 0.0963, 0.9173, 0.25]], "relaxed_in": "r²SCAN", "starting_structure": "a measured one from the Crystallography Open Database"}, "values": {"gap_slope_with_pressure_meV_per_GPa": 8.3, "gap_slope_with_log_volume_eV": -0.98, "least_direct_gap_slope_with_log_volume_eV": -0.98, "hydrostatic_bulk_modulus_GPa": 119}, "ground_state": {"method": "r²SCAN", "program": "our DFT code", "energy_above_hull_meV_per_atom": 0, "band_gap_eV": 2.39, "band_gap_with_spin_orbit_eV": 2.32, "magnetic_order_without_4f_moments": "none"}, "notes_on_the_results": {"notes": ["With 2% less and more volume (steps of 0.02 in ln V), and the shape and atoms relaxed, the pressure changes by +2.50 and −2.27 GPa, which is a bulk modulus of 119 GPa. Each 1% of volume changes a by 0.25%, b by 0.35% and c by 0.40%.", "The r²SCAN gap changes by +18 meV when squeezed and by −21 meV when stretched, so dE/d ln V is −0.98 eV and dE/dP is 8.3 meV per GPa.", "The gap stays direct, so the least direct gap has nearly the same slope.", "A slope of under 1 eV in the volume is within the method's error, so even its sign is unsure."]}, "run_times": {"this_property": ["Our DFT code, r²SCAN relaxation in a fixed cell, 6 runs (32 atoms, 72 k-points): from 18 s (3 steps) to 61 s (5 steps) on 16 vCPUs, summing to 3.6 min.", "Our DFT code, r²SCAN single point with band energies, 3 runs (32 atoms, bands at 33 k-points): from 7 s (16 k-points) to 18 s (24 k-points) on 16 vCPUs, summing to 33 s.", "Together these used 66 vCPU-minutes."]}}